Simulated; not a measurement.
{"formula": "MgSn5", "space_group": "C2/m", "property": "electric field gradients and quadrupole couplings", "method": {"name": "r²SCAN", "program": "dft", "known_error": "In our tests on 74 crystals, 83 quadrupole couplings of various elements lay typically 10% from the measured ones, and within 25% four times in five, though small ones can be far off."}, "notes": ["The gradients are for atoms at rest. Vzz is the tensor's principal value of largest size. A coupling is the size of eQVzz/h, for the isotope's tabulated quadrupole moment Q (Stone, IAEA, INDC(NDS)-0833, 2021). A site's number counts its element's sites in the structure's order.", "Spin–orbit coupling is left out, which can move the gradients at and beside Sn. In our tests it moved some heavy elements' by next to nothing, and Bi's in Bi₂Se₃ by over half.", "The remaining notes are on the crystal's structure and ground state.", "r²SCAN puts grey tin, the reference for Sn, about 0.1 eV per atom too far below white tin, the metal (against the real difference in Mehl et al., arXiv:2010.07168). So a metal's formation energy can be about 0.1 eV too high for each Sn atom, as our fit to measured intermetallics also finds, with a wide scatter. That changes its energy above the hull only where elemental Sn is a competing phase."], "caution": "Some of these results are doubtful; see the notes after them.", "values": {"sites": {"Mg": {"Vzz_1e21_V_per_m2": 0.43, "asymmetry": 0.05, "Vzz_axis": "towards a neighbouring Sn", "isotope": "25Mg", "quadrupole_coupling_size_MHz": 2.05, "highest_NQR_line_MHz": 0.615}, "Sn1": {"Vzz_1e21_V_per_m2": 3.0, "asymmetry": 0.35}, "Sn2": {"Vzz_1e21_V_per_m2": -5.6, "asymmetry": 0.55}, "Sn3": {"Vzz_1e21_V_per_m2": -5.88, "asymmetry": 0.28}}}, "structure": {"cell": {"a": 13.412, "b": 3.461, "c": 6.996, "beta": 105.75}, "sites": [["Mg", "2a", 0, 0, 0], ["Sn", "2c", 0, 0, 0.5], ["Sn", "4i", 0.3337, 0, 0.6747], ["Sn", "4i", 0.34, 0, 0.1584]], "relaxed_in": "r²SCAN", "starting_structure": "a calculated one from the Alexandria database"}, "ground_state": {"method": "r²SCAN", "program": "dft", "energy_above_hull_meV_per_atom": 218, "magnetic_order": "none"}, "notes_on_the_results": {"notes": ["At Sn1, Sn2 and Sn3, a coarser mesh of k-points may change the gradient by up to a quarter, or by 0.04 × 10²¹ V/m² where it is small.", "The remaining notes are on the crystal's structure and ground state.", "Started from a learned potential's guess instead, DFT relaxes the crystal into another form, with space group C2/m and 26.77 Å³ per atom, which is 31 meV per atom lower, and which the energy above the hull doesn't count.", "Another structure of this formula, one built by analogy with a form of BaSn₅, in space group P6/mmm, lies 14 meV per atom below the crystal."]}, "run_times": {"this_property": ["r²SCAN single point with electric field gradients, 2 runs (6 atoms): 13 s (1,323 k-points) and 20 s (2,700 k-points) on 16 vCPUs (AMD EPYC)."]}}